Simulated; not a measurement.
{"material": "Gd on AlN(10-10)", "family": "contacts to nitride semiconductors", "design": {"semiconductor": "AlN", "face": "(10-10)", "contact": "Gd"}, "name": "Gd on AlN(10-10)", "semiconductor": "AlN", "semiconductor_face": "(10-10)", "contact": "Gd", "contact_structure": "hcp", "contact_space_group": "P6_3/mmc", "spin": "none, so any magnetic order is left out", "terminating_element": null, "segregated_element": null, "method": "Periodic cells of alternating semiconductor and contact, each with two interfaces and its own orientation of the contact, which takes the strain. The learned potential PET-MAD chose each cell's endings and arrangement. Our DFT code then relaxed all but the semiconductor's middle in r²SCAN (PAW, 480 eV). A barrier joins r²SCAN's Fermi level to the bulk's HSE06 band edges through the electrostatic potential in that middle, with spin–orbit coupling in the valence edge. It and the interface energy are means of the cell's two interfaces. The interface energy is against the bulk semiconductor and the strained contact, whose strain energy is the learned potential's, at the chemical potentials given, which are in the middle of any range that is left free, and against the pure element for any added atoms. That with no reservoir has each cell at the potentials that favour it least, of those that the two crystals allow. A relaxation has settled once its forces are under 0.12 eV/Å and the next step promises under 0.03 eV, or once they are under 0.35 eV/Å and two steps have gained under 0.03 eV.", "check_against_measurements": {"summary": "This method failed its comparison with measurements on such contacts. Against published electron barriers of 13 contacts on GaN and AlN, it was 1.16 eV off (root mean square), though studies of n-type and p-type layers differ by more than that among themselves. Within one study, the difference between two contacts was 1.00 eV off, which is worse than the 0.42 eV of predicting none. AlGaN₂, BN, most compounds and interface energies are unchecked. That comparison came before the search was made to favour stoichiometric faces, and a rerun of most of its cases was still worse than predicting none. The calculated gaps of GaN and AlN are 3.15 and 5.61 eV, against a measured 3.43 (Liu et al., MRS Proceedings) and 6.02 (Physical Review B 82, 075208, 2010). So these values are this method's, and aren't known to be a real contact's.", "properties": {}}, "known_limit": "Where our DFT code holds a lanthanide's 4f shell in the core, it uses pslibrary's PAW files with an added f projector. That projector was set by agreement with VASP, so a repeat in VASP isn't wholly independent.", "notes": ["the 4f electrons of Gd are held in the core, as for a trivalent atom", "every interface is clean and at 0 K; the search lets the outer 3 to 4 Å of each crystal mix, which for a reactive metal can take up most or all of the contact, as that may be only 11 Å thick", "the search is short and can miss the lowest arrangement, and the barriers have no image lowering or band bending", "the k-mesh is shifted to leave out the zone's centre, so states at a band's very edge aren't sampled; a negative barrier means that the Fermi level lies in the band, and its size is rough", "VASP supplied the band edges' small steps from the k-mesh to the true extrema, and the spin–orbit shift", "the learned potential was given Y in place of Gd", "in choosing the cells, any more or less N than a stoichiometric face has was priced at whichever end of the semiconductor's range of chemical potentials favours it least"], "caution": "Some of these results are doubtful; see the notes after them.", "electron_barrier_eV": 2.15, "hole_barrier_eV": 3.45, "hse06_band_gap_eV": 5.61, "interface_energy_J_per_m2": 0.81, "interface_energy_with_no_reservoir_J_per_m2": 1.02, "values_are": "means over the cells", "cells_without_a_result": 0, "barrier_standard_error_eV": 0.27, "barrier_standard_error_is": "from the 0.27 eV by which such a contact's cells usually scatter", "chemical_potentials_against_the_elements_eV": {"Al": -1.63, "N": -1.63, "Gd": 0.0}, "cells": [{"contact_face": "(10-10)", "contact_strains_percent": [4.6, -5.4], "area_angstrom2": 61.8, "formula": "Al73Gd28N74", "electron_barrier_eV": 2.15, "hole_barrier_eV": 3.45, "interface_energy_J_per_m2": 0.81, "rough_electron_barriers_at_the_semiconductors_upper_and_lower_faces_from_the_field_in_its_middle_eV": [1.96, 2.35], "k_mesh": [4, 4, 1], "largest_force_eV_per_angstrom": 0.07, "relaxation_settled": true, "thickest_mixed_layer_angstrom": 2.0, "contact_atoms": 28, "contact_atoms_over_3.6_angstrom_from_the_semiconductors": 10, "structure_from_the_learned_potential": {"lattice_angstrom": [[3.106, 4.974, 0.0], [-9.318, 4.974, 0.0], [-2.223, -1.24, 38.994]], "species": ["Gd", "Gd", "Gd", "Al", "Gd", "Gd", "Gd", "N", "Gd", "Gd", "N", "N", "Al", "N", "N", "Al", "Al", "N", "Al", "N", "N", "N", "Al", "Al", "Al", "N", "Al", "Al", "Al", "N", "N", "Al", "N", "N", "N", "N", "N", "Al", "Al", "Al", "Al", "Al", "N", "Al", "N", "Al", "N", "Al", "N", "Al", "N", "Al", "N", "Al", "N", "Al", "N", "Al", "N", "Al", "N", "Al", "N", "Al", "N", "Al", "N", "Al", "N", "Al", "N", "Al", "N", "Al", "N", "Al", "N", "Al", "N", "Al", "N", "Al", "N", "Al", "N", "Al", "N", "Al", "N", "Al", "N", "Al", "N", "Al", "N", "Al", "N", "Al", "N", "Al", "N", "Al", "N", "Al", "N", "Al", "N", "Al", "N", "Al", "N", "Al", "N", "Al", "N", "Al", "N", "Al", "N", "Al", "N", "Al", "Al", "Al", "Al", "N", "N", "N", "N", "N", "N", "Al", "N", "Al", "N", "Al", "Al", "Al", "Al", "Al", "N", "Al", "N", "N", "N", "Al", "N", "Al", "N", "N", "N", "Al", "Al", "Gd", "Gd", "N", "Gd", "Gd", "Gd", "Al", "Gd", "Gd", "Gd", "Gd", "Gd", "Gd", "Gd", "Gd", "Gd", "Gd", "Gd", "Gd", "Gd", "Gd", "Gd"], "cartesian_positions_angstrom": [[0.609, 2.185, -16.064], [-2.541, 4.172, -15.601], [-5.748, 5.374, -15.408], [-8.168, 5.555, -13.637], [-1.284, 7.175, -13.396], [1.54, 3.693, -13.288], [-4.655, 7.722, -13.198], [0.149, 5.464, -13.132], [-1.324, 2.114, -13.002], [-3.157, 5.044, -11.688], [-3.09, 2.858, -11.341], [-6.212, 8.039, -11.328], [-6.321, 4.881, -11.314], [-3.159, 7.881, -11.335], [0.016, 3.14, -11.275], [0.021, 5.071, -11.223], [-6.108, 9.928, -11.162], [1.63, 5.607, -10.372], [-7.763, 7.459, -10.346], [-4.831, 5.524, -10.351], [-1.497, 5.568, -10.306], [-7.736, 5.564, -10.275], [-1.547, 7.447, -10.305], [-1.532, 2.555, -10.246], [-4.736, 7.403, -10.267], [1.561, 3.088, -8.562], [1.568, 4.984, -8.518], [-4.685, 4.964, -8.524], [-1.552, 4.994, -8.506], [-4.666, 3.074, -8.543], [-4.668, 8.046, -8.533], [-7.754, 4.976, -8.482], [-1.552, 3.098, -8.498], [-3.123, 5.566, -7.649], [0.012, 5.574, -7.636], [0.004, 0.603, -7.631], [-6.212, 5.567, -7.61], [0.014, 2.501, -7.613], [-3.112, 7.458, -7.617], [-3.111, 2.496, -7.608], [-6.223, 7.462, -7.609], [-3.109, 4.989, -5.822], [-3.109, 3.09, -5.838], [0.003, 4.988, -5.818], [0.003, 3.09, -5.84], [-6.21, 4.983, -5.809], [-3.106, 8.057, -5.843], [-0.0, 0.016, -5.816], [-6.214, 8.065, -5.84], [-4.659, 2.501, -4.931], [-1.553, 5.576, -4.931], [-1.553, 2.501, -4.931], [1.553, 5.576, -4.931], [-4.659, 7.475, -4.931], [-4.659, 5.576, -4.931], [1.553, 2.501, -4.931], [-7.765, 5.576, -4.931], [-1.553, 4.988, -3.138], [-1.553, 3.089, -3.138], [1.553, 4.988, -3.138], [1.553, 3.089, -3.138], [-4.659, 4.988, -3.138], [-4.659, 3.089, -3.138], [-7.765, 4.988, -3.138], [-4.659, 8.062, -3.138], [-3.106, 2.501, -2.242], [0.0, 5.576, -2.242], [0.0, 2.501, -2.242], [0.0, 0.602, -2.242], [-3.106, 7.475, -2.242], [-3.106, 5.576, -2.242], [-6.212, 7.475, -2.242], [-6.212, 5.576, -2.242], [0.0, 4.988, -0.448], [0.0, 3.089, -0.448], [0.0, 0.014, -0.448], [-6.212, 8.062, -0.448], [-3.106, 4.988, -0.448], [-3.106, 3.089, -0.448], [-6.212, 4.988, -0.448], [-3.106, 8.062, -0.448], [-1.553, 2.501, 0.448], [1.553, 5.576, 0.448], [1.553, 2.501, 0.448], [-7.765, 5.576, 0.448], [-4.659, 2.501, 0.448], [-1.553, 5.576, 0.448], [-4.659, 7.475, 0.448], [-4.659, 5.576, 0.448], [1.553, 4.988, 2.242], [1.553, 3.089, 2.242], [-7.765, 4.988, 2.242], [-4.659, 8.062, 2.242], [-1.553, 4.988, 2.242], [-1.553, 3.089, 2.242], [-4.659, 4.988, 2.242], [-4.659, 3.089, 2.242], [0.0, 2.501, 3.138], [0.0, 0.602, 3.138], [-6.212, 7.475, 3.138], [-6.212, 5.576, 3.138], [-3.106, 2.501, 3.138], [0.0, 5.576, 3.138], [-3.106, 7.475, 3.138], [-3.106, 5.576, 3.138], [0.0, 0.014, 4.931], [-6.212, 8.062, 4.931], [-6.212, 4.988, 4.931], [-3.106, 8.062, 4.931], [0.0, 4.988, 4.931], [0.0, 3.089, 4.931], [-3.106, 4.988, 4.931], [-3.106, 3.089, 4.931], [1.555, 2.501, 5.824], [-7.764, 5.577, 5.841], [-4.661, 7.474, 5.818], [-4.662, 5.577, 5.837], [-1.555, 2.499, 5.819], [1.553, 5.574, 5.839], [-4.656, 2.502, 5.813], [-1.553, 5.576, 5.829], [-1.556, 4.977, 7.588], [1.558, 4.979, 7.606], [-7.754, 4.982, 7.612], [-4.671, 4.983, 7.605], [-4.648, 3.088, 7.629], [-4.662, 8.059, 7.637], [-1.557, 3.082, 7.647], [1.556, 3.084, 7.657], [0.006, 0.596, 8.514], [-3.105, 5.567, 8.494], [-3.096, 7.466, 8.483], [-0.008, 5.572, 8.504], [-0.004, 2.482, 8.513], [-6.213, 5.573, 8.548], [-6.203, 7.467, 8.54], [-3.111, 2.495, 8.53], [-9.291, 5.01, 10.271], [-0.03, 4.931, 10.225], [-3.113, 4.968, 10.232], [-3.056, 8.045, 10.282], [-6.201, 4.963, 10.318], [-0.045, 3.037, 10.366], [-6.176, 8.074, 10.399], [-3.117, 3.058, 10.409], [-4.535, 7.469, 11.226], [1.531, 5.439, 11.226], [-1.597, 7.359, 11.298], [-4.648, 5.549, 11.252], [-1.564, 5.445, 11.256], [-7.75, 5.609, 11.312], [1.512, 2.577, 11.284], [-1.569, 2.374, 11.307], [-3.295, 4.433, 12.986], [-6.036, 9.628, 13.151], [1.666, 3.024, 13.178], [-6.16, 6.139, 13.146], [0.03, 4.942, 13.095], [-2.885, 7.727, 14.278], [-1.464, 2.364, 14.093], [1.351, 2.703, 15.553], [-4.793, 5.844, 16.241], [-1.755, 4.465, 16.237], [-1.668, 1.028, 16.891], [-4.776, 2.724, 17.414], [-7.899, 4.307, 16.86], [-0.133, 3.522, 19.203], [-3.234, 5.194, 19.408], [-6.419, 6.838, 19.054], [-3.26, 1.902, 20.285], [-6.414, 3.58, 20.291], [-9.416, 5.093, 20.112], [-1.688, 4.479, 22.768], [-4.868, 6.033, 22.314], [-7.929, 7.583, 22.361]]}, "structure_relaxed_in_r2scan": {"lattice_angstrom": [[3.106, 4.974, 0.0], [-9.318, 4.974, 0.0], [-2.405, -0.958, 39.155]], "species": ["Gd", "Gd", "Gd", "Al", "Gd", "Gd", "Gd", "N", "Gd", "Gd", "N", "N", "Al", "N", "N", "Al", "Al", "N", "Al", "N", "N", "N", "Al", "Al", "Al", "N", "Al", "Al", "Al", "N", "N", "Al", "N", "N", "N", "N", "N", "Al", "Al", "Al", "Al", "Al", "N", "Al", "N", "Al", "N", "Al", "N", "Al", "N", "Al", "N", "Al", "N", "Al", "N", "Al", "N", "Al", "N", "Al", "N", "Al", "N", "Al", "N", "Al", "N", "Al", "N", "Al", "N", "Al", "N", "Al", "N", "Al", "N", "Al", "N", "Al", "N", "Al", "N", "Al", "N", "Al", "N", "Al", "N", "Al", "N", "Al", "N", "Al", "N", "Al", "N", "Al", "N", "Al", "N", "Al", "N", "Al", "N", "Al", "N", "Al", "N", "Al", "N", "Al", "N", "Al", "N", "Al", "N", "Al", "N", "Al", "Al", "Al", "Al", "N", "N", "N", "N", "N", "N", "Al", "N", "Al", "N", "Al", "Al", "Al", "Al", "Al", "N", "Al", "N", "N", "N", "Al", "N", "Al", "N", "N", "N", "Al", "Al", "Gd", "Gd", "N", "Gd", "Gd", "Gd", "Al", "Gd", "Gd", "Gd", "Gd", "Gd", "Gd", "Gd", "Gd", "Gd", "Gd", "Gd", "Gd", "Gd", "Gd", "Gd"], "cartesian_positions_angstrom": [[0.706, 2.135, -16.206], [-2.468, 4.157, -15.917], [-5.616, 5.31, -15.398], [-8.227, 5.537, -13.726], [-1.369, 7.187, -13.555], [1.508, 3.746, -13.41], [-4.695, 7.656, -13.198], [0.085, 5.504, -13.074], [-1.382, 2.189, -13.078], [-3.142, 5.096, -11.718], [-3.08, 2.924, -11.313], [-6.215, 8.065, -11.279], [-6.31, 4.893, -11.324], [-3.155, 7.919, -11.275], [0.005, 3.156, -11.249], [0.025, 5.076, -11.21], [-6.126, 9.954, -11.203], [1.627, 5.622, -10.343], [-7.768, 7.468, -10.371], [-4.83, 5.553, -10.328], [-1.476, 5.604, -10.277], [-7.744, 5.572, -10.285], [-1.532, 7.476, -10.32], [-1.534, 2.562, -10.262], [-4.732, 7.435, -10.262], [1.557, 3.091, -8.547], [1.567, 4.992, -8.541], [-4.683, 4.98, -8.541], [-1.55, 5.006, -8.523], [-4.661, 3.091, -8.524], [-4.667, 8.062, -8.505], [-7.755, 4.992, -8.507], [-1.554, 3.108, -8.489], [-3.12, 5.578, -7.639], [0.015, 5.579, -7.622], [0.004, 0.607, -7.622], [-6.214, 5.575, -7.604], [0.011, 2.508, -7.625], [-3.107, 7.472, -7.626], [-3.109, 2.504, -7.619], [-6.225, 7.472, -7.618], [-3.109, 4.991, -5.838], [-3.108, 3.092, -5.825], [0.004, 4.989, -5.832], [0.003, 3.09, -5.827], [-6.211, 4.985, -5.823], [-3.106, 8.059, -5.828], [-0.001, 0.018, -5.831], [-6.214, 8.066, -5.826], [-4.659, 2.501, -4.931], [-1.553, 5.576, -4.931], [-1.553, 2.501, -4.931], [1.553, 5.576, -4.931], [-4.659, 7.475, -4.931], [-4.659, 5.576, -4.931], [1.553, 2.501, -4.931], [-7.765, 5.576, -4.931], [-1.553, 4.988, -3.138], [-1.553, 3.089, -3.138], [1.553, 4.988, -3.138], [1.553, 3.089, -3.138], [-4.659, 4.988, -3.138], [-4.659, 3.089, -3.138], [-7.765, 4.988, -3.138], [-4.659, 8.062, -3.138], [-3.106, 2.501, -2.242], [0.0, 5.576, -2.242], [0.0, 2.501, -2.242], [0.0, 0.602, -2.242], [-3.106, 7.475, -2.242], [-3.106, 5.576, -2.242], [-6.212, 7.475, -2.242], [-6.212, 5.576, -2.242], [0.0, 4.988, -0.448], [0.0, 3.089, -0.448], [0.0, 0.014, -0.448], [-6.212, 8.062, -0.448], [-3.106, 4.988, -0.448], [-3.106, 3.089, -0.448], [-6.212, 4.988, -0.448], [-3.106, 8.062, -0.448], [-1.553, 2.501, 0.448], [1.553, 5.576, 0.448], [1.553, 2.501, 0.448], [-7.765, 5.576, 0.448], [-4.659, 2.501, 0.448], [-1.553, 5.576, 0.448], [-4.659, 7.475, 0.448], [-4.659, 5.576, 0.448], [1.553, 4.988, 2.242], [1.553, 3.089, 2.242], [-7.765, 4.988, 2.242], [-4.659, 8.062, 2.242], [-1.553, 4.988, 2.242], [-1.553, 3.089, 2.242], [-4.659, 4.988, 2.242], [-4.659, 3.089, 2.242], [0.0, 2.501, 3.138], [0.0, 0.602, 3.138], [-6.212, 7.475, 3.138], [-6.212, 5.576, 3.138], [-3.106, 2.501, 3.138], [0.0, 5.576, 3.138], [-3.106, 7.475, 3.138], [-3.106, 5.576, 3.138], [0.0, 0.014, 4.931], [-6.212, 8.062, 4.931], [-6.212, 4.988, 4.931], [-3.106, 8.062, 4.931], [0.0, 4.988, 4.931], [0.0, 3.089, 4.931], [-3.106, 4.988, 4.931], [-3.106, 3.089, 4.931], [1.553, 2.504, 5.839], [-7.764, 5.579, 5.828], [-4.662, 7.476, 5.827], [-4.661, 5.577, 5.822], [-1.554, 2.502, 5.837], [1.554, 5.577, 5.826], [-4.655, 2.501, 5.824], [-1.553, 5.575, 5.818], [-1.556, 4.986, 7.601], [1.558, 4.993, 7.615], [-7.758, 4.991, 7.618], [-4.669, 4.986, 7.61], [-4.649, 3.09, 7.615], [-4.664, 8.065, 7.62], [-1.555, 3.09, 7.645], [1.551, 3.095, 7.647], [0.006, 0.613, 8.503], [-3.109, 5.57, 8.48], [-3.1, 7.468, 8.49], [-0.005, 5.588, 8.485], [-0.004, 2.501, 8.546], [-6.21, 5.579, 8.52], [-6.204, 7.476, 8.548], [-3.116, 2.515, 8.558], [-9.306, 5.012, 10.282], [-0.024, 4.978, 10.235], [-3.114, 5.001, 10.259], [-3.063, 8.052, 10.252], [-6.192, 4.964, 10.312], [-0.034, 3.075, 10.377], [-6.192, 8.084, 10.353], [-3.129, 3.085, 10.396], [-4.549, 7.522, 11.224], [1.537, 5.488, 11.202], [-1.608, 7.392, 11.317], [-4.647, 5.589, 11.218], [-1.563, 5.489, 11.214], [-7.749, 5.59, 11.253], [1.534, 2.538, 11.261], [-1.591, 2.388, 11.307], [-3.236, 4.32, 13.07], [-6.019, 9.615, 13.231], [1.674, 2.983, 13.121], [-6.083, 6.101, 13.132], [-0.043, 4.702, 13.066], [-2.879, 7.67, 14.284], [-1.852, 2.036, 14.663], [1.35, 2.676, 15.516], [-4.886, 5.701, 16.239], [-1.454, 4.534, 16.414], [-1.178, 0.815, 17.438], [-4.137, 2.696, 17.066], [-7.707, 4.092, 16.756], [-0.242, 3.698, 19.632], [-3.252, 5.436, 19.248], [-6.744, 7.072, 18.872], [-3.199, 2.059, 20.251], [-6.157, 3.75, 19.906], [-9.141, 5.03, 20.499], [-1.905, 4.836, 22.727], [-5.102, 6.442, 22.057], [-8.1, 7.86, 22.691]]}}], "notes_on_the_results": {"notes": ["in its cell the two crystals have mixed, so the interface isn't abrupt: the barrier there is that of the mixed layer found, and not of the contact's own crystal and face, and the interface energy includes the heat of that reaction, as far as this thin cell and short search let it go", "the search could add or remove atoms at the chemical potentials given, as if from a reservoir, and the interface energy includes what that gained; had the two crystals been their only source, with pure elements left over, the same cells would give 1.02 J/m², or less if those elements reacted in turn"]}, "run_times": ["structure search with the learned potential PET-MAD (175 atoms): 504 s on 16 vCPUs (Intel Xeon).", "r²SCAN relaxation in our DFT code (175 atoms): 1,576 s on 16 vCPUs (Intel Xeon).", "r²SCAN single point in our DFT code (175 atoms): 621 s on 16 vCPUs (Intel Xeon)."]}